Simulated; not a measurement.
{"formula": "CaSe2", "space_group": "Pa-3", "property": "band gap under pressure", "method": {"name": "r²SCAN+rVV10, from cells of slightly less and more volume with the shape and atoms relaxed, at 0 K", "program": "dft", "known_error": "In our tests of r²SCAN on nine mostly stiff crystals without moments, the gap's dE/d ln V was on average 1.0 eV from the measured one and its dE/dP 7 meV per GPa, though a soft crystal's error per GPa can be many times that."}, "notes": ["The remaining notes are on the crystal's structure and ground state.", "The gap in r²SCAN+rVV10 is typically 20 to 30% too narrow, by our tests."], "caution": "Some of these results are doubtful; see the notes after them.", "values": {"gap_slope_with_pressure_meV_per_GPa": 8.2, "gap_slope_with_log_volume_eV": -0.36, "least_direct_gap_slope_with_log_volume_eV": -0.38, "hydrostatic_bulk_modulus_GPa": 43.5}, "structure": {"cell": {"a": 6.942}, "sites": [["Ca", "4a", 0, 0, 0], ["Se", "8c", 0.4008, 0.4008, 0.4008]], "relaxed_in": "r²SCAN+rVV10", "starting_structure": "a guess, made by putting other elements into another crystal's structure, and relaxing or resizing it with learned potentials"}, "ground_state": {"method": "r²SCAN+rVV10", "program": "dft", "energy_above_hull_meV_per_atom": 98, "band_gap_eV": 2.37, "magnetic_order": "none"}, "notes_on_the_results": {"notes": ["With 2% less and more volume (steps of 0.02 in ln V), and the shape and atoms relaxed, the pressure changes by +0.91 and −0.83 GPa, which is a bulk modulus of 43.5 GPa.", "The r²SCAN+rVV10 gap changes by +7 meV when squeezed and by −8 meV when stretched, so dE/d ln V is −0.36 eV and dE/dP is 8.2 meV per GPa.", "The least direct gap changes by +7 meV when squeezed and by −8 meV when stretched, so its dE/d ln V is −0.38 eV and its dE/dP is 8.8 meV per GPa.", "A slope of under 1 eV in the volume is within the method's error, so even its sign is unsure."]}, "run_times": {"this_property": ["r²SCAN+rVV10 relaxation in a fixed cell, 3 runs (12 atoms, 108 k-points): from 7 s (1 step) to 12 s (3 steps) on 16 vCPUs (Intel Xeon), summing to 27 s.", "r²SCAN+rVV10 single point with band energies, 3 runs (12 atoms, 32 k-points, bands at 22 k-points): 19 to 21 s each on 4 vCPUs (Intel Xeon), summing to 60 s.", "Together these used 11 vCPU-minutes."]}}